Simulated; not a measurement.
{"material": "amorphous Ti₀.₉Sn₀.₁O₂ on 3C-SiC", "family": "amorphous insulators on silicon, germanium and other cubic channels", "design": {"channel": "3C-SiC", "host": "Ti", "guest": "Sn", "share": 0.1, "nitrogen": 0}, "what": "one periodic stack of amorphous Ti₀.₉Sn₀.₁O₂ and 3C-SiC(001), with two interfaces", "formula": "Sn3Ti25C60O76Si70", "method": "A stack is periodic, with two abrupt interfaces on 3C-SiC(001), and has no native oxide, interlayer, hydrogen or fixed charge. Both of the channel's faces end in Si. The insulator has just enough extra anions to take the electrons of the faces' cut bonds. The insulator was melted and quenched between the faces by the learned potential PET-MAD, with every mass set to 25 u, under restraints that keep the channel whole, its back bonds free of anions, the anions apart and the film unpolarised. Then r²SCAN relaxed it for up to about eight steps at one k-point, with the channel's inner planes held, and lined up the two sides by the potentials at their atoms. The insulator's edges are medians over 6 cells of the glass alone, which PET-MAD quenched and r²SCAN relaxed. They are from PBE0 with 1/ε∞ of exact exchange, in one snapshot of PET-MAD's zero-point and 300 K vibrations. The channel's edges are HSE06's at r²SCAN's lattice, with the valence edge raised as spin–orbit coupling raises r²SCAN's. The code is our DFT code, but for the channel's lattice and spin–orbit shift and the glass's ε∞, which are VASP's.", "check_against_measurements": {"summary": "This method failed its check, against internal photoemission from one group on 12 channels and photoemission from seven groups on silicon. Between channels, a change in the insulator's conduction edge over the channel's valence edge was 0.68 eV off (root mean square), where 0.5 was allowed and predicting no change gives 0.70. A change of insulator was 0.69 eV off for electrons, against 0.64, and 0.87 for holes, against 0.92. Without silica, both were about twice as far off as predicting no change. Against internal photoemission, the conduction edges of insulators other than silica lay 0.5 eV too low on silicon, on average, and 0.5 eV too high on germanium. Barriers for holes were 0.7 eV too high on average, and Al₂O₃'s and HfO₂'s on silicon 0.9 to 2.3 eV too high. Nine of the alloy channels weren't compared, SiGe among them. The channel's gap, which the barrier for electrons subtracts, is unchecked, as are the density, the permittivity and the bonds.", "properties": {}}, "caveats": ["The potential feels no long-range field, and it sets where the ions near the interface end up, and so the interface's dipole. Melting eight pairs again in r²SCAN moved their mean barriers by up to 0.7 eV, and the standard errors leave that out.", "A stack has a gap if r²SCAN gives it over 0.3 eV at its one k-point. The others are averaged in, and the mean is unsound if they are the majority.", "By our own rule, a cell is partly crystallised if its cations' strongest Bragg peak is over half a perfect crystal's. Glassy ones have 0.15 to 0.4 of it, and some lie between.", "The hybrid's gaps of these glasses can miss those of real films by about 2 eV either way. Silica's is 9.9 eV against a measured 8.9 (Afanas'ev and Stesmans, 2000)."], "this_stack": {"electron_barrier_ev": -0.003, "hole_barrier_ev": 2.473, "r2scan_gap_at_one_k_point_ev": 1.244}, "mean_of_all_stacks": {"electron_barrier_ev": 0.736, "hole_barrier_ev": 1.734, "percent_with_a_gap": 60.0}, "partly_crystallised": false, "strongest_bragg_peak_of_the_cations": 0.296, "mean_atom_of_the_channel_faces": {"bonds_to_insulator_anions": 2.05, "bonds_to_insulator_cations": 0.0, "bonds_along_the_face": 0.0, "share_with_under_four_bonds": 0.0}, "largest_force_left_ev_angstrom": 0.627, "quench_ps": 14.4, "structure_from_learned_potential": {"lattice_angstrom": [[8.708, 4.354, 0.0], [-4.354, 8.708, 0.0], [0.0, 0.0, 30.763]], "sites_fractional": [["Si", 0.9926, 0.0026, 0.4237], ["Si", 0.3384, 0.0892, 0.4348], ["Si", 0.2017, 0.399, 0.4237], ["Si", 0.4961, 0.5008, 0.4239], ["Si", 0.367, 0.7754, 0.431], ["Si", 0.7063, 0.9129, 0.4227], ["Si", 0.6169, 0.2092, 0.4213], ["Si", 0.907, 0.3033, 0.4229], ["Si", 0.7889, 0.5984, 0.4219], ["Si", 0.0765, 0.6953, 0.4212], ["C", 0.2553, 0.2409, 0.3935], ["C", 0.353, 0.9425, 0.3939], ["C", 0.4421, 0.649, 0.39], ["C", 0.553, 0.355, 0.388], ["C", 0.6541, 0.0563, 0.3864], ["C", 0.7432, 0.753, 0.3889], ["C", 0.8488, 0.4509, 0.388], ["C", 0.9525, 0.1528, 0.3879], ["C", 0.0436, 0.8526, 0.3881], ["C", 0.1447, 0.5471, 0.3881], ["Si", 0.1059, 0.1983, 0.3552], ["Si", 0.201, 0.901, 0.3555], ["Si", 0.2963, 0.5991, 0.3537], ["Si", 0.4009, 0.2976, 0.3552], ["Si", 0.4994, 0.9981, 0.3551], ["Si", 0.5931, 0.7014, 0.3547], ["Si", 0.7001, 0.4013, 0.3529], ["Si", 0.8033, 0.1022, 0.3525], ["Si", 0.8956, 0.8007, 0.3532], ["Si", 0.9982, 0.4985, 0.353], ["C", 0.15, 0.05, 0.3185], ["C", 0.45, 0.15, 0.3185], ["C", 0.35, 0.45, 0.3185], ["C", 0.65, 0.55, 0.3185], ["C", 0.55, 0.85, 0.3185], ["C", 0.85, 0.95, 0.3185], ["C", 0.75, 0.25, 0.3185], ["C", 0.05, 0.35, 0.3185], ["C", 0.95, 0.65, 0.3185], ["C", 0.25, 0.75, 0.3185], ["Si", 0.0, 0.0, 0.2831], ["Si", 0.3, 0.1, 0.2831], ["Si", 0.2, 0.4, 0.2831], ["Si", 0.5, 0.5, 0.2831], ["Si", 0.4, 0.8, 0.2831], ["Si", 0.7, 0.9, 0.2831], ["Si", 0.6, 0.2, 0.2831], ["Si", 0.9, 0.3, 0.2831], ["Si", 0.8, 0.6, 0.2831], ["Si", 0.1, 0.7, 0.2831], ["C", 0.25, 0.25, 0.2477], ["C", 0.35, 0.95, 0.2477], ["C", 0.45, 0.65, 0.2477], ["C", 0.55, 0.35, 0.2477], ["C", 0.65, 0.05, 0.2477], ["C", 0.75, 0.75, 0.2477], ["C", 0.85, 0.45, 0.2477], ["C", 0.95, 0.15, 0.2477], ["C", 0.05, 0.85, 0.2477], ["C", 0.15, 0.55, 0.2477], ["Si", 0.1, 0.2, 0.2123], ["Si", 0.2, 0.9, 0.2123], ["Si", 0.3, 0.6, 0.2123], ["Si", 0.4, 0.3, 0.2123], ["Si", 0.5, 1.0, 0.2123], ["Si", 0.6, 0.7, 0.2123], ["Si", 0.7, 0.4, 0.2123], ["Si", 0.8, 0.1, 0.2123], ["Si", 0.9, 0.8, 0.2123], ["Si", 1.0, 0.5, 0.2123], ["C", 0.15, 0.05, 0.1769], ["C", 0.45, 0.15, 0.1769], ["C", 0.35, 0.45, 0.1769], ["C", 0.65, 0.55, 0.1769], ["C", 0.55, 0.85, 0.1769], ["C", 0.85, 0.95, 0.1769], ["C", 0.75, 0.25, 0.1769], ["C", 0.05, 0.35, 0.1769], ["C", 0.95, 0.65, 0.1769], ["C", 0.25, 0.75, 0.1769], ["Si", 0.0, 0.0, 0.1415], ["Si", 0.3, 0.1, 0.1415], ["Si", 0.2, 0.4, 0.1415], ["Si", 0.5, 0.5, 0.1415], ["Si", 0.4, 0.8, 0.1415], ["Si", 0.7, 0.9, 0.1415], ["Si", 0.6, 0.2, 0.1415], ["Si", 0.9, 0.3, 0.1415], ["Si", 0.8, 0.6, 0.1415], ["Si", 0.1, 0.7, 0.1415], ["C", 0.25, 0.25, 0.1062], ["C", 0.35, 0.95, 0.1062], ["C", 0.45, 0.65, 0.1062], ["C", 0.55, 0.35, 0.1062], ["C", 0.65, 0.05, 0.1062], ["C", 0.75, 0.75, 0.1062], ["C", 0.85, 0.45, 0.1062], ["C", 0.95, 0.15, 0.1062], ["C", 0.05, 0.85, 0.1062], ["C", 0.15, 0.55, 0.1062], ["Si", 0.0997, 0.2015, 0.0709], ["Si", 0.2033, 0.9048, 0.0691], ["Si", 0.2987, 0.606, 0.072], ["Si", 0.3982, 0.3015, 0.0718], ["Si", 0.4997, 0.9998, 0.0675], ["Si", 0.6009, 0.7003, 0.0708], ["Si", 0.7017, 0.3953, 0.0725], ["Si", 0.7967, 0.0949, 0.0691], ["Si", 0.8992, 0.7992, 0.0704], ["Si", 0.0, 0.5002, 0.0726], ["C", 0.1522, 0.0569, 0.0332], ["C", 0.4469, 0.1575, 0.0335], ["C", 0.3459, 0.4554, 0.0395], ["C", 0.6544, 0.5447, 0.0393], ["C", 0.5509, 0.8446, 0.0309], ["C", 0.8459, 0.9439, 0.032], ["C", 0.7481, 0.2478, 0.0354], ["C", 0.0467, 0.3532, 0.0375], ["C", 0.9538, 0.6471, 0.0375], ["C", 0.2528, 0.7537, 0.0342], ["Si", 0.0002, 0.0004, 0.0], ["Si", 0.2886, 0.1433, 0.9965], ["Si", 0.1917, 0.4238, 0.0046], ["Si", 0.5005, 0.4982, 0.0074], ["Si", 0.4047, 0.7728, 0.995], ["Si", 0.7095, 0.8575, 0.9931], ["Si", 0.5936, 0.225, 0.9988], ["Si", 0.9022, 0.2927, 0.002], ["Si", 0.8089, 0.5765, 0.0047], ["Si", 0.0975, 0.7075, 0.0017], ["O", 0.0168, 0.8033, 0.7734], ["Ti", 0.4708, 0.9002, 0.5076], ["O", 0.1257, 0.0533, 0.7496], ["O", 0.05, 0.8521, 0.9762], ["Ti", 0.6454, 0.7736, 0.6812], ["O", 0.1457, 0.5628, 0.977], ["O", 0.352, 0.2862, 0.5379], ["O", 0.5967, 0.9109, 0.4595], ["O", 0.4345, 0.7372, 0.4777], ["O", 0.7548, 0.2615, 0.8093], ["O", 0.4125, 0.8557, 0.5631], ["O", 0.4498, 0.3288, 0.6136], ["O", 0.5427, 0.3704, 0.9778], ["O", 0.9426, 0.0151, 0.8287], ["Ti", 0.0341, 0.1743, 0.6077], ["O", 0.5437, 0.6886, 0.7373], ["O", 0.8544, 0.4371, 0.9772], ["O", 0.3818, 0.5613, 0.5806], ["Ti", 0.3883, 0.4396, 0.8582], ["O", 0.8916, 0.317, 0.6019], ["O", 0.2091, 0.7411, 0.4482], ["Ti", 0.3164, 0.1247, 0.7305], ["O", 0.0048, 0.1179, 0.662], ["O", 0.5736, 0.0583, 0.5324], ["Sn", 0.4999, 0.0039, 0.9315], ["O", 0.7281, 0.8504, 0.7868], ["O", 0.3327, 0.0012, 0.4807], ["O", 0.7697, 0.708, 0.9765], ["O", 0.8466, 0.0406, 0.5688], ["O", 0.5566, 0.0854, 0.6094], ["O", 0.6679, 0.8994, 0.9446], ["Ti", 0.3464, 0.7811, 0.8658], ["O", 0.1894, 0.2719, 0.7137], ["O", 0.9515, 0.1491, 0.9763], ["Ti", 0.5401, 0.356, 0.6639], ["O", 0.2341, 0.2919, 0.9768], ["O", 0.903, 0.7293, 0.588], ["O", 0.9323, 0.6495, 0.4473], ["O", 0.3787, 0.8375, 0.9479], ["Sn", 0.2026, 0.4798, 0.6917], ["O", 0.48, 0.1742, 0.4487], ["O", 0.8422, 0.5525, 0.7865], ["O", 0.6376, 0.4086, 0.74], ["Ti", 0.5117, 0.2156, 0.5617], ["Ti", 0.6864, 0.9625, 0.5774], ["O", 0.3723, 0.6042, 0.8861], ["Ti", 0.9977, 0.0348, 0.5222], ["Ti", 0.3721, 0.7287, 0.6038], ["O", 0.2297, 0.0762, 0.8302], ["Ti", 0.0022, 0.1699, 0.721], ["O", 0.4595, 0.1613, 0.6894], ["O", 0.113, 0.0574, 0.5659], ["O", 0.76, 0.2566, 0.4473], ["O", 0.085, 0.0525, 0.4637], ["Ti", 0.1907, 0.3473, 0.7838], ["O", 0.5613, 0.0412, 0.8005], ["O", 0.1928, 0.7418, 0.6229], ["Ti", 0.4063, 0.1183, 0.8329], ["O", 0.2549, 0.5033, 0.7582], ["O", 0.8486, 0.9577, 0.4459], ["O", 0.68, 0.8091, 0.5409], ["O", 0.846, 0.531, 0.5252], ["O", 0.4939, 0.7302, 0.6482], ["O", 0.4838, 0.4854, 0.811], ["O", 0.6461, 0.5485, 0.4475], ["O", 0.3673, 0.9522, 0.748], ["O", 0.6267, 0.1446, 0.9555], ["O", 0.6528, 0.3217, 0.5467], ["O", 0.0106, 0.3039, 0.7773], ["Ti", 0.8352, 0.4045, 0.6557], ["O", 0.1791, 0.8185, 0.8485], ["O", 0.703, 0.2349, 0.6646], ["O", 0.325, 0.0832, 0.9505], ["O", 0.8073, 0.7155, 0.7059], ["O", 0.3483, 0.4514, 0.448], ["Ti", 0.0969, 0.9463, 0.8076], ["O", 0.8419, 0.0951, 0.7383], ["Ti", 0.8549, 0.7271, 0.7632], ["O", 0.4584, 0.6245, 0.9779], ["O", 0.6714, 0.4907, 0.6518], ["O", 0.8997, 0.3546, 0.7092], ["O", 0.1742, 0.2884, 0.6156], ["O", 0.0513, 0.357, 0.4472], ["O", 0.9622, 0.5392, 0.6488], ["Ti", 0.8362, 0.3541, 0.5435], ["O", 0.4456, 0.2557, 0.8698], ["O", 0.2182, 0.3997, 0.8396], ["O", 0.418, 0.4546, 0.696], ["O", 0.6038, 0.9316, 0.7113], ["Ti", 0.8464, 0.7217, 0.5332], ["O", 0.359, 0.2303, 0.7776], ["O", 0.1198, 0.508, 0.5688], ["O", 0.9372, 0.2265, 0.5175], ["Sn", 0.7685, 0.0591, 0.7976], ["Ti", 0.618, 0.0697, 0.6664], ["Ti", 0.2814, 0.4019, 0.578], ["O", 0.4422, 0.9612, 0.8727], ["Ti", 0.0507, 0.6329, 0.6064], ["O", 0.4364, 0.7729, 0.814], ["O", 0.9683, 0.8484, 0.514], ["Ti", 0.5182, 0.8623, 0.7698], ["O", 0.7067, 0.9069, 0.6386], ["Ti", 0.4908, 0.5126, 0.7524], ["Ti", 0.8163, 0.3785, 0.7688]]}, "structure_after_r2scan": {"lattice_angstrom": [[8.708, 4.354, 0.0], [-4.354, 8.708, 0.0], [0.0, 0.0, 30.763]], "sites_fractional": [["Si", 0.0001, 0.0026, 0.4209], ["Si", 0.3233, 0.0877, 0.4359], ["Si", 0.201, 0.3989, 0.4233], ["Si", 0.4967, 0.4994, 0.4237], ["Si", 0.3669, 0.7751, 0.4289], ["Si", 0.7159, 0.9154, 0.4249], ["Si", 0.6128, 0.2076, 0.4219], ["Si", 0.9046, 0.3032, 0.4223], ["Si", 0.7899, 0.5996, 0.4225], ["Si", 0.0785, 0.6947, 0.4209], ["C", 0.2533, 0.2409, 0.3935], ["C", 0.3503, 0.9424, 0.3951], ["C", 0.4429, 0.6479, 0.3898], ["C", 0.5527, 0.3538, 0.3885], ["C", 0.6556, 0.0541, 0.3882], ["C", 0.7445, 0.755, 0.3903], ["C", 0.8484, 0.4522, 0.3885], ["C", 0.9527, 0.1531, 0.3879], ["C", 0.0459, 0.8507, 0.3874], ["C", 0.1446, 0.5468, 0.3882], ["Si", 0.1054, 0.1993, 0.3546], ["Si", 0.2017, 0.9002, 0.3548], ["Si", 0.2964, 0.5986, 0.3535], ["Si", 0.4004, 0.2968, 0.3554], ["Si", 0.4996, 0.9982, 0.356], ["Si", 0.5949, 0.702, 0.3548], ["Si", 0.6996, 0.4013, 0.3531], ["Si", 0.8022, 0.1016, 0.3527], ["Si", 0.8959, 0.801, 0.3531], ["Si", 0.9979, 0.4986, 0.353], ["C", 0.15, 0.05, 0.3185], ["C", 0.45, 0.15, 0.3185], ["C", 0.35, 0.45, 0.3185], ["C", 0.65, 0.55, 0.3185], ["C", 0.55, 0.85, 0.3185], ["C", 0.85, 0.95, 0.3185], ["C", 0.75, 0.25, 0.3185], ["C", 0.05, 0.35, 0.3185], ["C", 0.95, 0.65, 0.3185], ["C", 0.25, 0.75, 0.3185], ["Si", 0.0, 0.0, 0.2831], ["Si", 0.3, 0.1, 0.2831], ["Si", 0.2, 0.4, 0.2831], ["Si", 0.5, 0.5, 0.2831], ["Si", 0.4, 0.8, 0.2831], ["Si", 0.7, 0.9, 0.2831], ["Si", 0.6, 0.2, 0.2831], ["Si", 0.9, 0.3, 0.2831], ["Si", 0.8, 0.6, 0.2831], ["Si", 0.1, 0.7, 0.2831], ["C", 0.25, 0.25, 0.2477], ["C", 0.35, 0.95, 0.2477], ["C", 0.45, 0.65, 0.2477], ["C", 0.55, 0.35, 0.2477], ["C", 0.65, 0.05, 0.2477], ["C", 0.75, 0.75, 0.2477], ["C", 0.85, 0.45, 0.2477], ["C", 0.95, 0.15, 0.2477], ["C", 0.05, 0.85, 0.2477], ["C", 0.15, 0.55, 0.2477], ["Si", 0.1, 0.2, 0.2123], ["Si", 0.2, 0.9, 0.2123], ["Si", 0.3, 0.6, 0.2123], ["Si", 0.4, 0.3, 0.2123], ["Si", 0.5, 1.0, 0.2123], ["Si", 0.6, 0.7, 0.2123], ["Si", 0.7, 0.4, 0.2123], ["Si", 0.8, 0.1, 0.2123], ["Si", 0.9, 0.8, 0.2123], ["Si", 1.0, 0.5, 0.2123], ["C", 0.15, 0.05, 0.1769], ["C", 0.45, 0.15, 0.1769], ["C", 0.35, 0.45, 0.1769], ["C", 0.65, 0.55, 0.1769], ["C", 0.55, 0.85, 0.1769], ["C", 0.85, 0.95, 0.1769], ["C", 0.75, 0.25, 0.1769], ["C", 0.05, 0.35, 0.1769], ["C", 0.95, 0.65, 0.1769], ["C", 0.25, 0.75, 0.1769], ["Si", 0.0, 0.0, 0.1415], ["Si", 0.3, 0.1, 0.1415], ["Si", 0.2, 0.4, 0.1415], ["Si", 0.5, 0.5, 0.1415], ["Si", 0.4, 0.8, 0.1415], ["Si", 0.7, 0.9, 0.1415], ["Si", 0.6, 0.2, 0.1415], ["Si", 0.9, 0.3, 0.1415], ["Si", 0.8, 0.6, 0.1415], ["Si", 0.1, 0.7, 0.1415], ["C", 0.25, 0.25, 0.1062], ["C", 0.35, 0.95, 0.1062], ["C", 0.45, 0.65, 0.1062], ["C", 0.55, 0.35, 0.1062], ["C", 0.65, 0.05, 0.1062], ["C", 0.75, 0.75, 0.1062], ["C", 0.85, 0.45, 0.1062], ["C", 0.95, 0.15, 0.1062], ["C", 0.05, 0.85, 0.1062], ["C", 0.15, 0.55, 0.1062], ["Si", 0.0994, 0.2018, 0.0711], ["Si", 0.2031, 0.9042, 0.0692], ["Si", 0.2991, 0.6052, 0.0717], ["Si", 0.3984, 0.3018, 0.0719], ["Si", 0.4995, 0.0001, 0.0676], ["Si", 0.6004, 0.7001, 0.0705], ["Si", 0.7014, 0.396, 0.0724], ["Si", 0.7968, 0.0953, 0.0692], ["Si", 0.8992, 0.7988, 0.0704], ["Si", 0.0002, 0.4998, 0.0723], ["C", 0.151, 0.0565, 0.0339], ["C", 0.4476, 0.1575, 0.0336], ["C", 0.3461, 0.4546, 0.0391], ["C", 0.6539, 0.5451, 0.0389], ["C", 0.549, 0.8459, 0.0295], ["C", 0.8453, 0.9437, 0.0319], ["C", 0.7482, 0.248, 0.0353], ["C", 0.0474, 0.3526, 0.0371], ["C", 0.9529, 0.6466, 0.0372], ["C", 0.2529, 0.7539, 0.0331], ["Si", 1.0, 0.0001, 0.0004], ["Si", 0.2877, 0.1401, 0.9987], ["Si", 0.193, 0.4205, 0.0042], ["Si", 0.5004, 0.4978, 0.0075], ["Si", 0.4035, 0.7706, 0.9938], ["Si", 0.7103, 0.8584, 0.9934], ["Si", 0.5944, 0.2262, 0.9993], ["Si", 0.9021, 0.2932, 0.0021], ["Si", 0.808, 0.5771, 0.0044], ["Si", 0.0965, 0.7055, 0.0018], ["O", 0.0091, 0.765, 0.7916], ["Ti", 0.4788, 0.9048, 0.5063], ["O", 0.0722, 0.9912, 0.7534], ["O", 0.0499, 0.8515, 0.9764], ["Ti", 0.6732, 0.7524, 0.6839], ["O", 0.146, 0.5608, 0.9769], ["O", 0.3968, 0.2429, 0.5461], ["O", 0.6198, 0.9188, 0.4663], ["O", 0.4414, 0.7495, 0.4758], ["O", 0.7441, 0.2375, 0.8053], ["O", 0.4389, 0.8316, 0.5618], ["O", 0.4963, 0.3064, 0.6192], ["O", 0.5429, 0.3705, 0.9779], ["O", 0.9218, 0.0009, 0.8311], ["Ti", 0.0446, 0.1526, 0.6077], ["O", 0.5238, 0.6638, 0.7397], ["O", 0.8539, 0.4372, 0.9771], ["O", 0.4378, 0.5253, 0.5751], ["Ti", 0.3678, 0.4396, 0.8573], ["O", 0.9374, 0.3206, 0.6013], ["O", 0.2114, 0.7397, 0.4483], ["Ti", 0.3766, 0.1073, 0.7326], ["O", 0.015, 0.1076, 0.6631], ["O", 0.6171, 0.0297, 0.542], ["Sn", 0.5013, 0.0068, 0.934], ["O", 0.7161, 0.8261, 0.789], ["O", 0.3359, 0.0069, 0.4855], ["O", 0.7683, 0.7089, 0.976], ["O", 0.8908, 0.0418, 0.5847], ["O", 0.6065, 0.0579, 0.6195], ["O", 0.6689, 0.9022, 0.9444], ["Ti", 0.3441, 0.7847, 0.8767], ["O", 0.207, 0.1932, 0.7171], ["O", 0.951, 0.1487, 0.9767], ["Ti", 0.5808, 0.347, 0.67], ["O", 0.2376, 0.2874, 0.9764], ["O", 0.9702, 0.6908, 0.5912], ["O", 0.9345, 0.652, 0.4487], ["O", 0.3843, 0.8252, 0.9427], ["Sn", 0.2152, 0.3807, 0.6869], ["O", 0.4729, 0.1687, 0.448], ["O", 0.8304, 0.5185, 0.7927], ["O", 0.6273, 0.393, 0.7365], ["Ti", 0.5603, 0.1866, 0.5704], ["Ti", 0.7348, 0.9459, 0.5861], ["O", 0.35, 0.5977, 0.8869], ["Ti", 0.0537, 0.0339, 0.5174], ["Ti", 0.4258, 0.6937, 0.599], ["O", 0.2179, 0.102, 0.8205], ["Ti", 0.0026, 0.1271, 0.7244], ["O", 0.5169, 0.1577, 0.6963], ["O", 0.1529, 0.0689, 0.5664], ["O", 0.7584, 0.2557, 0.4478], ["O", 0.1142, 0.0507, 0.4579], ["Ti", 0.1868, 0.2889, 0.7895], ["O", 0.5519, 0.025, 0.7978], ["O", 0.2567, 0.6905, 0.6262], ["Ti", 0.4047, 0.115, 0.8332], ["O", 0.2459, 0.4411, 0.7496], ["O", 0.8635, 0.9571, 0.4472], ["O", 0.7421, 0.7845, 0.5541], ["O", 0.8844, 0.517, 0.5252], ["O", 0.5542, 0.7051, 0.642], ["O", 0.4598, 0.4854, 0.8091], ["O", 0.6462, 0.5485, 0.4478], ["O", 0.3597, 0.9331, 0.7494], ["O", 0.6261, 0.1498, 0.9545], ["O", 0.6916, 0.3036, 0.5524], ["O", 0.0093, 0.2517, 0.7774], ["Ti", 0.8685, 0.3826, 0.6578], ["O", 0.1831, 0.8421, 0.8584], ["O", 0.7423, 0.2334, 0.662], ["O", 0.3213, 0.064, 0.9542], ["O", 0.8221, 0.6867, 0.7156], ["O", 0.3477, 0.4511, 0.4482], ["Ti", 0.0797, 0.93, 0.8133], ["O", 0.81, 0.0762, 0.7311], ["Ti", 0.8504, 0.6961, 0.7735], ["O", 0.4576, 0.6225, 0.9771], ["O", 0.7178, 0.4845, 0.6562], ["O", 0.9154, 0.3392, 0.7134], ["O", 0.2183, 0.2799, 0.6284], ["O", 0.0503, 0.3544, 0.4473], ["O", 0.058, 0.4909, 0.6611], ["Ti", 0.8688, 0.3419, 0.543], ["O", 0.4339, 0.2584, 0.8678], ["O", 0.1994, 0.3946, 0.8367], ["O", 0.4145, 0.4399, 0.6878], ["O", 0.6003, 0.9046, 0.7112], ["Ti", 0.9, 0.7069, 0.5368], ["O", 0.3903, 0.2286, 0.7776], ["O", 0.1698, 0.4725, 0.5698], ["O", 0.9581, 0.2005, 0.5176], ["Sn", 0.7566, 0.0359, 0.7948], ["Ti", 0.6797, 0.047, 0.6773], ["Ti", 0.333, 0.3712, 0.5824], ["O", 0.4391, 0.9734, 0.8742], ["Ti", 0.111, 0.5903, 0.6103], ["O", 0.432, 0.7716, 0.8217], ["O", 0.0045, 0.8535, 0.5183], ["Ti", 0.5078, 0.8319, 0.7736], ["O", 0.7647, 0.8888, 0.65], ["Ti", 0.465, 0.4877, 0.7502], ["Ti", 0.8058, 0.3574, 0.7667]]}, "definitions": "The barrier for holes is the channel's valence edge less the insulator's, and that for electrons is the insulator's conduction edge less the channel's. By our own rule, the glass's valence edge passes over one filled level for every 20 anions, which in oxides usually puts it 0.2 to 0.7 eV under the highest, and with nitrogen can put it further. Its conduction edge passes over up to as many empty levels that are spread over fewer than ten atoms.", "run_times": ["r²SCAN and HSE06 on the channel's crystal in our DFT code (8 atoms): 9 s on 16 vCPUs (AMD EPYC).", "melt, quench and vibrations of the glass with PET-MAD, 6 runs (105 atoms): 926 to 996 s each on 4 vCPUs (Intel Xeon).", "r²SCAN relaxation of the glass in our DFT code, 6 runs (105 atoms): 192 to 433 s each on 16 vCPUs (AMD EPYC).", "levels of the glass in our DFT code, once with HSE06 and twice with dielectric-dependent PBE0, 6 runs (105 atoms): 382 to 717 s each on 16 vCPUs (AMD EPYC, Intel Xeon).", "melt and quench of the insulator on the channel with PET-MAD, 10 runs (234 atoms): 547 to 1,617 s each on 16 vCPUs (AMD EPYC, Intel Xeon).", "r²SCAN relaxation of the stack in our DFT code, 10 runs (234 atoms): 91 to 349 s each on 16 vCPUs (AMD EPYC, Intel Xeon)."]}